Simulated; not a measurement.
{"formula": "BaCa4Co2N4", "space_group": "P4/ncc", "property": "a calculation that gave no result", "of": {"calculation": "the dielectric response"}, "method": {"name": "the dielectric response, for the crystal as relaxed in r²SCAN", "program": "dft"}, "notes": ["Perturbation theory here doesn't take r²SCAN with spin. So this calculation moves atoms for the vibrations and the Born charges, and takes the electronic permittivity from HSE06, or failing that from PBEsol. It also repeats the whole in PBEsol, for comparison.", "The remaining notes are on the crystal's structure and ground state.", "r²SCAN can choose the wrong magnetic order, or give one to a crystal that really has none."], "caution": "The crystal's structure or ground state is in some doubt; see the notes after the results.", "structure": {"origin_choice": 2, "cell": {"a": 8.317, "c": 12.102}, "sites": [["Ba", "4c", 0.25, 0.25, 0.156], ["Ca", "16g", 0.0844, 0.6302, 0.0944], ["Co", "8f", 0.0931, 0.9069, 0.25], ["N", "16g", 0.069, 0.6257, 0.8951]], "relaxed_in": "r²SCAN", "starting_structure": "a measured one from the Crystallography Open Database"}, "ground_state": {"method": "r²SCAN", "program": "dft", "energy_above_hull_meV_per_atom": 0, "magnetic_order": "antiferromagnetic"}, "notes_on_the_results": {"notes": ["It was stopped before it finished.", "The remaining notes are on the crystal's structure and ground state.", "Without a U, the gap in r²SCAN of a compound with moments on an open d shell can be several times too narrow."]}, "run_times": {"this_calculation": ["r²SCAN finite-difference Γ-point phonons with their ground state, unfinished (88 atoms, 36 k-points, spin-polarised): 5.4 h on 32 vCPUs (Intel Xeon)."]}}